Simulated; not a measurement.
{"formula": "Sr2BN2F", "space_group": "Pnma", "property": "relaxed structure and formation energy", "method": {"name": "r²SCAN", "program": "dft", "known_error": "On compounds other than oxides and halides in our tests, it missed measured formation enthalpies by 0.06 eV per atom and volumes by 1.6% on average. Its competing phases and elements may have used any of our builds. Put on one zero, their energies agreed within 0.13 meV per atom in nine of ten, but about one magnetic run in fifty ended in another state."}, "notes": ["A learned potential took the relaxation's first steps, and DFT finished it. No distortion of lower symmetry was looked for, except any that an order of spins or orbitals brings, so the crystal may be unstable against one.", "The hull is built from a list of measured and predicted phases of these elements, in the same method. Most of those were relaxed by a learned potential and then loosely by DFT, which in a few left the potential's cell as it was.", "A label such as Sr1 counts that element's sites, in the structure's order.", "Our list of phases has no other structure of this formula, so none was compared.", "The gap in r²SCAN is typically 20 to 30% too narrow, by our tests."], "structure": {"cell": {"a": 9.865, "b": 3.908, "c": 10.197}, "sites": [["Sr", "4c", 0.0262, 0.25, 0.1616], ["Sr", "4c", 0.1767, 0.25, 0.5201], ["B", "4c", 0.2289, 0.25, 0.8276], ["N", "4c", 0.1472, 0.25, 0.9337], ["N", "4c", 0.3173, 0.25, 0.7293], ["F", "4c", 0.4538, 0.25, 0.1005]], "relaxed_in": "r²SCAN", "before_relaxation": {"source": "a measured one from the Crystallography Open Database", "space_group": "Pnma", "cell": {"a": 9.891, "b": 3.904, "c": 10.193}, "sites": [["Sr", "4c", 0.0261, 0.25, 0.1617], ["Sr", "4c", 0.1763, 0.25, 0.5196], ["B", "4c", 0.2279, 0.25, 0.8298], ["N", "4c", 0.1482, 0.25, 0.9335], ["N", "4c", 0.318, 0.25, 0.7311], ["F", "4c", 0.4525, 0.25, 0.1002]]}}, "values": {"formation_energy_eV_per_atom": -2.044, "energy_above_hull_meV_per_atom": 0, "cohesive_energy_eV_per_atom": 5.42, "band_gap_eV": 3.06, "gap_is_direct": true, "least_direct_gap_eV": 3.06, "density_g_per_cm3": 3.94, "volume_Å3_per_atom": 16.38, "magnetic_order": "none", "dimensions_of_bonding": 3, "is_polar": false, "nearest_neighbours_Å": {"B–N": 1.33, "Sr–F": 2.48}, "neighbours": {"Sr1": "1 F at 2.53 Å and 5 N (2 at 2.58, 1 at 2.61 and 2 at 2.77 Å) [SrFN₅ octahedron, angles 85 to 99°]", "Sr2": "3 F (2 at 2.48 and 1 at 2.52 Å) and 3 N (1 at 2.54 and 2 at 2.76 Å) [2 more N at 3.55 Å]", "B": "2 N at 1.33 and 1.35 Å (176° apart)", "N1": "1 B at 1.35 Å and 5 Sr (1 at 2.61, 2 at 2.76 and 2 at 2.77 Å)", "N2": "1 B at 1.33 Å and 3 Sr (1 at 2.54 and 2 at 2.58 Å)", "F": "4 Sr (2 at 2.48, 1 at 2.52 and 1 at 2.53 Å)"}, "shortest_distances_of_other_pairs_Å": {"Sr–B": 2.92, "Sr–Sr": 3.81}, "lowest_mixture_of_other_formulas": [{"formula": "Sr3B2N4", "space_group": "P2_12_12_1", "share_of_atoms": 0.75, "formation_energy_eV_per_atom": -1.288, "structure_is_from": "OQMD"}, {"formula": "SrF2", "space_group": "Fm-3m", "share_of_atoms": 0.25, "formation_energy_eV_per_atom": -4.24, "structure_is_from": "the Materials Project"}], "energy_above_that_mixture_meV_per_atom": -18}, "measured": ["Measured at an unlisted temperature: a = 9.891 Å, b = 3.904 Å and c = 10.193 Å (Rohrer and Nesper, Journal of Solid State Chemistry, 1998; COD 1511119). The relaxed volume is 0.1% smaller. In the measured cell, the relaxed fractional coordinates put every atom within 0.03 Å of its measured place.", "Measured on Sr2(BN2)F (orthorhombic): density 3.933 g/cm³ (X-ray density).", "Measured: volume 16.40 Å³/atom (diffraction)."], "notes_on_the_results": {"notes": ["Through its 5 N and 1 F, Sr1 shares edges with 7 Sr, and corners with 5 Sr (Sr–F/N–Sr 103 to 178°). Through its 3 N and 3 F, Sr2 shares edges with 7 Sr, and corners with 5 Sr (Sr–F/N–Sr 103 to 178°). That count leaves out B.", "The formation energy is relative to fcc Sr (ferromagnetic in r²SCAN, unlike the real metal; the moments lower that metal by about 8 meV per Sr atom), α-rhombohedral B, N₂ molecules and F₂ molecules.", "The relaxed crystal is itself among the listed phases, one from the Materials Project, and the Materials Project or the COD lists a sample in its space group.", "No moments survive from a start with parallel spins.", "The band gap is direct, at Γ."]}, "run_times": {"relaxation_and_ground_state": ["r²SCAN single point, 2 runs (24 atoms): 20 s (24 k-points, spin-polarised) and 30 s (96 k-points) on 4 vCPUs (AMD EPYC).", "r²SCAN relaxation (24 atoms, 24 k-points, 5 steps): 9 s on 16 vCPUs (AMD EPYC).", "r²SCAN single point with band energies (24 atoms, 24 k-points, bands at 62 k-points): 16 s on 16 vCPUs (AMD EPYC).", "r²SCAN single point with band energies (24 atoms, 24 k-points, bands at 4 k-points): 12 s on 4 vCPUs (AMD EPYC).", "Together these used 11 vCPU-minutes."]}}